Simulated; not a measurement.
{"formula": "Gd6FeBi2", "space_group": "P-62m", "property": "electric field gradients and quadrupole couplings", "method": {"name": "r²SCAN+rVV10", "program": "dft", "known_error": "In our tests on 74 crystals, none a known magnet or with a U, 83 quadrupole couplings lay typically 10% from the measured ones, but small ones can be far off, and in four salts with nearly degenerate d orbitals Fe's Mössbauer splittings were mostly 1.6 to 3 times too large."}, "notes": ["The gradients are for atoms at rest. Vzz is the tensor's principal value of largest size. A coupling is the size of eQVzz/h, for the isotope's tabulated quadrupole moment Q (Stone, IAEA, INDC(NDS)-0833, 2021, and for Bi arXiv:2503.19488). A site's number counts its element's sites in the structure's order. The gradients are calculated with harder PAW data than usual, which can change the gradients at elements other than Bi by about a tenth.", "Spin–orbit coupling is left out, which can move the gradients at and beside Gd and Bi. In our tests it moved some heavy elements' by next to nothing, and Bi's in Bi₂Se₃ by over half.", "The gradient at Gd1 and Gd2 is less sure than the known error says: in our tests on three metals, Gd's was 0.4 to 1.6 times the measured one.", "The gradients are those of the magnetic state, whose order, uneven filling of the orbitals or slight distortion can give a site a gradient or an asymmetry that the structure's symmetry forbids. Where it makes a site's atoms differ, the largest is given. An NQR line leaves out the hyperfine field of that order, which would split it.", "The remaining notes are on the crystal's structure and ground state.", "r²SCAN+rVV10 can give a metal moments that are too large, or that the real one lacks, and can choose the wrong order."], "caution": "Some of these results are doubtful; see the notes after them.", "structure": {"cell": {"a": 8.365, "c": 4.242}, "sites": [["Gd", "3f", 0.4112, 0, 0], ["Gd", "3g", 0.7647, 0, 0.5], ["Fe", "1a", 0, 0, 0], ["Bi", "2d", "1/3", "2/3", 0.5]], "relaxed_in": "r²SCAN+rVV10", "starting_structure": "a measured one from the Crystallography Open Database"}, "values": {"sites": {"Gd1": {"Vzz_1e21_V_per_m2": -3.47, "asymmetry": 0.17, "isotope": "155Gd", "quadrupole_coupling_size_MHz": 107, "highest_NQR_line_MHz": 53.6}, "Gd2": {"Vzz_1e21_V_per_m2": -4.68, "asymmetry": 0.26, "isotope": "155Gd", "quadrupole_coupling_size_MHz": 144, "highest_NQR_line_MHz": 72.6}, "Fe": {"Vzz_1e21_V_per_m2": -2.92, "asymmetry": 0.0}, "Bi": {"Vzz_1e21_V_per_m2": -6.14, "asymmetry": 0.0, "Vzz_axis": "along c", "isotope": "209Bi", "quadrupole_coupling_size_MHz": 62.7, "highest_NQR_line_MHz": 10.4}}}, "ground_state": {"method": "r²SCAN+rVV10", "program": "dft", "energy_above_hull_meV_per_atom": 0, "magnetic_order": "ferrimagnetic"}, "notes_on_the_results": {"notes": ["By Löwdin's projections, Bi's p orbital along the axis of Vzz holds 1.29 electrons, and the two across it 1.27 each on average. These counts move charge from anions to cations, so they compare only between sites with like neighbours, and to about 0.03 electron. In our tests an imbalance of under 0.2 electron followed the gradient poorly.", "At Gd1, Gd2 and Fe, a coarser mesh of k-points may change the gradient by up to a quarter, or by 0.04 × 10²¹ V/m² where it is small."]}, "run_times": {"this_property": ["r²SCAN+rVV10 single point with electric field gradients, 2 runs (9 atoms, spin-polarised, 800 eV cutoff): 3.4 min (960 k-points) and 6.3 min (1,900 k-points) on 16 vCPUs (AMD EPYC).", "r²SCAN+rVV10 single point (9 atoms, 432 k-points, spin-polarised): 77 s on 16 vCPUs (AMD EPYC).", "Together these used 3.0 vCPU-hours."]}}